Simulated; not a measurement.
{"formula": "Y4Cu2S", "space_group": "C2/m", "property": "relaxed structure and formation energy", "method": {"name": "r²SCAN", "program": "dft", "known_error": "On alloys and other crystals with few anions or none in our tests, it missed measured formation enthalpies by 0.05 eV per atom and volumes by 1.5% on average. Its competing phases and elements may have used any of our builds. Put on one zero, their energies agreed within 0.13 meV per atom in nine of ten, but about one magnetic run in fifty ended in another state."}, "notes": ["A learned potential took the relaxation's first steps, and DFT finished it. No distortion of lower symmetry was looked for, except any that an order of spins or orbitals brings, so the crystal may be unstable against one.", "The hull is built from a list of measured and predicted phases of these elements, in the same method. Most of those were relaxed by a learned potential and then loosely by DFT, which in a few left the potential's cell as it was.", "In our tests the cohesive energies of 22 transition metals missed by 0.4 eV per atom on average, and a compound carries its elements' errors in proportion.", "The states at the Fermi level are averaged over about 0.1 eV.", "A label such as Y1 counts that element's sites, in the structure's order.", "The formation energy is relative to hcp Y (ferromagnetic in r²SCAN, unlike the real metal; the moments lower that metal by about 40 meV per Y atom), fcc Cu and orthorhombic S₈.", "Our list of phases has no other structure of this formula, so none was compared."], "caution": "Some of these results are doubtful; see the notes after them.", "values": {"formation_energy_eV_per_atom": -0.76, "energy_above_hull_meV_per_atom": 39, "cohesive_energy_eV_per_atom": 4.65, "band_gap_eV": 0.0, "states_at_fermi_level_per_eV_per_atom": 0.62, "unenhanced_sommerfeld_coefficient_mJ_per_K2_per_mol_of_atoms": 1.46, "density_g_per_cm3": 5.15, "volume_Å3_per_atom": 23.71, "magnetic_order": "antiferromagnetic", "kind_of_order_is_decided_in_this_method": true, "net_moment_μB_per_formula_unit": 0.0, "dimensions_of_bonding": 3, "is_polar": false, "nearest_neighbours_Å": {"Cu–Cu": 2.62, "Y–S": 2.7}, "neighbours": {"Y1": "1 S at 2.75 Å, 4 Cu (2 at 2.87 and 2 at 3.05 Å) and 2 Y at 3.56 and 3.70 Å", "Y2": "2 S at 2.70 Å, 3 Cu (1 at 2.96 and 2 at 3.00 Å) and 3 Y (2 at 3.55 and 1 at 3.56 Å)", "Cu": "1 Cu at 2.62 Å and 7 Y at 2.87 to 3.05 Å", "S": "6 Y (4 at 2.70 and 2 at 2.75 Å) [SY₆ octahedron]"}, "lowest_mixture_of_other_formulas": [{"formula": "Y2CuS", "space_group": "Cmcm", "share_of_atoms": 0.571, "formation_energy_eV_per_atom": -1.278, "structure_is_from": "Alexandria"}, {"formula": "YCu", "space_group": "Pnma", "share_of_atoms": 0.286, "formation_energy_eV_per_atom": -0.242, "structure_is_from": "the Materials Project"}, {"formula": "Y", "share_of_atoms": 0.143}], "energy_above_that_mixture_meV_per_atom": 39}, "structure": {"cell": {"a": 12.991, "b": 3.818, "c": 8.271, "beta": 125.98}, "sites": [["Y", "4i", 0.0936, 0, 0.3971], ["Y", "4i", 0.3294, 0, 0.9229], ["Cu", "4i", 0.3878, 0, 0.3271], ["S", "2a", 0, 0, 0]], "relaxed_in": "r²SCAN", "before_relaxation": {"source": "a calculated one from the Alexandria database", "space_group": "C2/m", "cell": {"a": 12.822, "b": 3.848, "c": 8.308, "beta": 125.52}, "sites": [["Y", "4i", 0.0923, 0, 0.3926], ["Y", "4i", 0.3281, 0, 0.9193], ["Cu", "4i", 0.3864, 0, 0.3278], ["S", "2a", 0, 0, 0]]}}, "notes_on_the_results": {"notes": ["Only some starts reach its moments, and DFT often gives such a metal moments that the real one lacks, so this one's may not be real."]}, "run_times": {"relaxation_and_ground_state": ["The learned potential PET-MAD, first guess at the structure, which DFT may not use (7 atoms): 10 s on 4 vCPUs (AMD EPYC).", "r²SCAN single point, 8 runs (7 atoms): from 13 s (225 k-points, light settings) to 59 s (225 k-points, spin-polarised, light settings) on 4 vCPUs (AMD EPYC), summing to 3.8 min.", "r²SCAN single point, 8 runs: from 9 s (7 atoms, 540 k-points) to 39 s (14 atoms, 324 k-points, spin-polarised) on 16 vCPUs (AMD EPYC), summing to 3.5 min.", "r²SCAN relaxation, 3 runs: from 12 s (7 atoms, 240 k-points, 6 steps) to 57 s (14 atoms, 324 k-points, spin-polarised, 5 steps) on 16 vCPUs (AMD EPYC), summing to 1.7 min.", "r²SCAN single point with band energies (14 atoms, 324 k-points, bands at 180 k-points, spin-polarised): 64 s on 16 vCPUs (AMD EPYC).", "Together these used 1.9 vCPU-hours."]}}